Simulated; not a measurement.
{"formula": "SrRuO3", "space_group": "Pnma", "property": "thermal expansion", "method": {"name": "the quasi-harmonic approximation to first order (Grüneisen's relation), by finite displacements in r²SCAN", "program": "The DFT code for the forces and stresses, with our own scripts for the phonons and their sums", "known_error": "In our test of r²SCAN on 24 metals, mostly elements, the mean coefficient near 300 K was typically 10% from the measured one, and nine in ten were within 27%, while along an axis r²SCAN and PBEsol differed by up to 7 × 10⁻⁶/K in seven metals, and by 17 in a layered one."}, "notes": ["The phonons are frozen waves at 4 special wavevectors, in supercells of up to 40 atoms, with the crystal pulled and pushed by up to 0.8%.", "The modes and the stiffness are kept as at 0 K, so above 300 K a real crystal's coefficient usually rises further than these do.", "The full quasi-harmonic approximation, which lets the crystal soften as it swells and here, as a simplification, takes each frequency as a straight line in the strain, is no surer than the first order.", "The listed modes are at the volume of 0 K, and their Grüneisen parameters are for pressure from all sides. A single mode's is less sure than a group's, above all at a low frequency.", "In a metal the axes are much less sure than their mean.", "Left out are defects, melting and other changes of phase, and any anharmonicity beyond the modes' shift with strain.", "The spins are held in their order of 0 K at every temperature, so the change of volume as that order is lost, as in Invar, is left out too, as is their heat capacity.", "Heat's excitation of an ion's low-lying d or f levels isn't calculated, so where such levels are unequally filled the axes can be far off.", "In our test of r²SCAN on magnetic metals, the mean coefficient was 1% too high for Fe, 18% too high for Co, 19% too low for Ni (against values from memory), and 2.4 times the measured one for Cr, which is near its Néel point.", "A mean coefficient is over the directions, and at one temperature unless a range is named. The bulk moduli are Reuss's bound. Those at 0 and 300 K are the static lattice's at those temperatures' volumes, so they have only the softening that comes from swelling. The modes are grouped by frequency, and their Grüneisen parameters are weighted by heat capacity. Those, the thermal pressures and any compliances are at the volume of 0 K with zero-point motion, and the mean coefficient is the thermal pressure over three times the modulus there.", "Wavevectors q are in the reciprocal axes of the conventional cell.", "The remaining notes are on the crystal's structure and ground state.", "Without a U, r²SCAN can turn an insulating oxide or halide with moments into a metal.", "r²SCAN can give a metal moments that are too large, or that the real one lacks, and can choose the wrong order."], "caution": "The crystal's structure or ground state is in some doubt; see the notes after the results.", "values": {"mean_linear_expansion_at_300_K_1e-6_per_K": 8.3, "expansion_by_axis_at_300_K_1e-6_per_K": {"a": 5.0, "b": 9.5, "c": 10.5}, "thermal_pressure_by_axis_at_300_K_MPa_per_K": {"a": 4.0, "b": 4.9, "c": 5.0}, "compliances_at_0_K_per_TPa": {"S11": 5.29, "S22": 4.25, "S33": 5.68, "S12": -0.81, "S13": -2.43, "S23": -1.65}, "mean_linear_expansion_by_temperature_1e-6_per_K": {"100 K": 3.5, "200 K": 6.7, "300 K": 8.3, "400 K": 9.2, "500 K": 9.6, "700 K": 10.1, "1000 K": 10.4, "1300 K": 10.6}, "mean_linear_expansion_from_300_to_1000_K_1e-6_per_K": 9.8, "fully_quasi_harmonic_expansion_at_300_K_1e-6_per_K": 8.7, "electrons_part_of_expansion_1e-6_per_K": 0.1, "mean_gruneisen_parameter_at_300_K": 1.63, "mean_frequency_by_third_of_the_modes_cm-1": {"lowest": 135, "middle": 275, "highest": 495}, "gruneisen_parameter_by_third_of_the_modes": {"lowest": 1.6, "middle": 1.3, "highest": 2.0}, "part_of_mean_expansion_by_third_of_the_modes_1e-6_per_K": {"lowest": 3.2, "middle": 2.3, "highest": 2.7}, "thermal_pressure_at_300_K_MPa_per_K": 4.6, "zero_point_swelling_percent_of_volume": 0.75, "volume_at_300_K_Å3_per_atom": 12.28, "density_at_300_K_g_per_cm3": 6.4, "static_bulk_modulus_GPa": 189, "bulk_modulus_at_0_K_GPa": 184, "bulk_modulus_at_300_K_GPa": 181, "heat_capacity_at_constant_pressure_at_300_K_J_per_K_mol_atoms": 20.9, "specific_heat_at_300_K_J_per_g_K": 0.442, "electrons_part_of_heat_capacity_J_per_K_mol_atoms": 0.2, "calculated_wavevectors": [{"at": "q = (0, 1/2, 0)", "percent_of_zone": 25.0, "modes_as_cm-1_and_gruneisen_parameter": [[68, 0.4], [68, 0.4], [69, 0.6], [69, 0.6], [115, 1.1], [115, 1.1], [119, 1.9], [119, 1.9], [125, 2.1], [125, 2.1], [133, 2.2], [133, 2.2], [137, 1.9], [137, 1.9], [158, 1.9], [158, 1.9], [167, 1.7], [167, 1.7], [180, 1.29], [180, 1.29], [183, 2.07], [183, 2.07], [240, 1.29], [240, 1.29], [240, 1.17], [240, 1.17], [259, 1.56], [259, 1.56], [261, 1.3], [261, 1.3], [283, 1.32], [283, 1.32], [286, 1.25], [286, 1.25], [307, 1.44], [307, 1.44], [330, 1.31], [330, 1.31], [345, 1.78], [345, 1.78], [354, 1.03], [354, 1.03], [376, 1.3], [376, 1.3], [391, 1.18], [391, 1.18], [402, 1.05], [402, 1.05], [515, 3.06], [515, 3.06], [529, 2.95], [529, 2.95], [565, 2.98], [565, 2.98], [571, 2.84], [571, 2.84], [584, 2.58], [584, 2.58], [592, 2.59], [592, 2.59]]}, {"at": "q = (0, 1/2, 1/2)", "percent_of_zone": 25.0, "modes_as_cm-1_and_gruneisen_parameter": [[85, 0.8], [85, 0.8], [99, 1.8], [99, 1.8], [102, 1.3], [102, 1.3], [112, 1.8], [112, 1.8], [120, 1.9], [120, 1.9], [127, 1.8], [127, 1.8], [171, 2.2], [171, 2.2], [182, 1.97], [182, 1.97], [196, 1.63], [196, 1.63], [197, 1.82], [197, 1.82], [211, 1.33], [211, 1.33], [225, 1.49], [225, 1.49], [228, 1.61], [228, 1.61], [230, 1.46], [230, 1.46], [271, 0.75], [271, 0.75], [279, 1.0], [279, 1.0], [310, 0.93], [310, 0.93], [315, 0.83], [315, 0.83], [336, 1.28], [336, 1.28], [338, 1.29], [338, 1.29], [359, 1.43], [359, 1.43], [364, 1.38], [364, 1.38], [405, 1.27], [405, 1.27], [408, 1.22], [408, 1.22], [576, 2.72], [576, 2.72], [577, 2.7], [577, 2.7], [580, 2.7], [580, 2.7], [581, 2.71], [581, 2.71], [586, 2.62], [586, 2.62], [586, 2.57], [586, 2.57]]}, {"at": "q = (1/2, 1/2, 0)", "percent_of_zone": 25.0, "modes_as_cm-1_and_gruneisen_parameter": [[94, 2.0], [94, 2.0], [94, 2.0], [94, 2.0], [105, 1.7], [105, 1.7], [105, 1.7], [105, 1.7], [124, 1.8], [124, 1.8], [124, 1.8], [124, 1.8], [182, 1.98], [182, 1.98], [182, 1.98], [182, 1.98], [198, 1.93], [198, 1.93], [198, 1.93], [198, 1.93], [219, 1.42], [219, 1.42], [219, 1.42], [219, 1.42], [246, 1.28], [246, 1.28], [246, 1.28], [246, 1.28], [269, 0.98], [269, 0.98], [269, 0.98], [269, 0.98], [317, 1.19], [317, 1.19], [317, 1.19], [317, 1.19], [337, 1.12], [337, 1.12], [337, 1.12], [337, 1.12], [367, 1.35], [367, 1.35], [367, 1.35], [367, 1.35], [396, 1.18], [396, 1.18], [396, 1.18], [396, 1.18], [573, 2.71], [573, 2.71], [573, 2.71], [573, 2.71], [581, 2.69], [581, 2.69], [581, 2.69], [581, 2.69], [583, 2.65], [583, 2.65], [583, 2.65], [583, 2.65]]}, {"at": "q = (1/2, 1/2, 1/2)", "percent_of_zone": 25.0, "modes_as_cm-1_and_gruneisen_parameter": [[95, 1.9], [95, 1.9], [95, 1.9], [95, 1.9], [102, 1.5], [102, 1.5], [102, 1.5], [102, 1.5], [123, 1.8], [123, 1.8], [123, 1.8], [123, 1.8], [165, 0.8], [165, 0.8], [165, 0.8], [165, 0.8], [196, 1.45], [196, 1.45], [196, 1.45], [196, 1.45], [216, 1.86], [216, 1.86], [216, 1.86], [216, 1.86], [248, 1.67], [248, 1.67], [248, 1.67], [248, 1.67], [279, 1.12], [279, 1.12], [279, 1.12], [279, 1.12], [309, 1.06], [309, 1.06], [309, 1.06], [309, 1.06], [321, 1.44], [321, 1.44], [321, 1.44], [321, 1.44], [367, 1.34], [367, 1.34], [367, 1.34], [367, 1.34], [422, 1.05], [422, 1.05], [422, 1.05], [422, 1.05], [512, 3.23], [512, 3.23], [512, 3.23], [512, 3.23], [570, 2.77], [570, 2.77], [570, 2.77], [570, 2.77], [580, 2.71], [580, 2.71], [580, 2.71], [580, 2.71]]}]}, "measured": ["Measured: bulk modulus 171.7 GPa (polycrystal, 97% dense, ultrasonic pulse-echo).", "Measured: bulk modulus 192 GPa (orthorhombic perovskite, powder, 300 K, high-pressure XRD equation of state).", "Measured: density 6518 kg/m³ (orthorhombic perovskite).", "Measured: density 6.484 g/cm³ (orthorhombic).", "Measured: linear thermal expansion coefficient 10.3 10⁻⁶/K (mean coefficient, undoped, dilatometry and HT-XRD).", "Measured: volume 12.08 Å³/atom (diffraction)."], "structure": {"cell": {"a": 5.544, "b": 7.846, "c": 5.579}, "sites": [["Sr", "4c", 0.0231, 0.25, 0.4966], ["Ru", "4a", 0, 0, 0], ["O", "4c", 0.4957, 0.25, 0.5564], ["O", "8d", 0.2208, 0.5294, 0.721]], "relaxed_in": "r²SCAN", "starting_structure": "a calculated one from the Materials Project"}, "ground_state": {"method": "r²SCAN", "program": "dft", "energy_above_hull_meV_per_atom": 0, "magnetic_order": "ferromagnetic"}, "notes_on_the_results": {"notes": ["As a check, a set that samples the zone more coarsely (2 special wavevectors, in supercells of up to 40 atoms) gives a mean coefficient of 8.3 × 10⁻⁶/K and a mean Grüneisen parameter of 1.62. Along an axis the two sets' coefficients differ by up to 1.4 × 10⁻⁶/K. Both sets were chosen by the learned potential PET-OMat, which gives 11.2 × 10⁻⁶/K for the mean coefficient, on a structure that the potential relaxed and DFT didn't.", "In the coarser set of wavevectors, the Grüneisen parameters of the groups of modes differ by up to 0.14, and their mean frequencies by up to 2%.", "No mode at these wavevectors has a negative Grüneisen parameter.", "In DFT the crystal has no imaginary mode at the wavevectors that were calculated for these numbers, near the volume that zero-point motion gives it. The electrons are smeared by 0.25 eV, which can hide an instability that comes from states near the Fermi level. The crystal is stable throughout the zone in the learned potential PET-OMat, on a structure that the potential relaxed and DFT didn't.", "A separate calculation of its harmonic spectrum, by frozen waves, found no imaginary mode at its own wavevectors.", "The remaining notes are on the crystal's structure and ground state.", "The ground state leaves out spin–orbit coupling, which is strong on Ru, and can change or remove the moments, and with them the order and any gap."]}, "run_times": {"this_property": ["The learned potential PET-OMat, relaxation, and quasi-harmonic phonons in supercells (20-atom unit cell): 5.1 min on 4 vCPUs (AMD EPYC).", "r²SCAN single point, 336 runs (spin-polarised): from 11 s (20 atoms, 150 k-points) to 1.7 min (40 atoms, 72 k-points) on 16 vCPUs (AMD EPYC), summing to 6.4 h.", "Together these used 103 vCPU-hours."]}}